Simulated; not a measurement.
{"formula": "LiGaS2", "space_group": "Pna2_1", "property": "relaxed structure and ground state", "method": {"name": "vdW-DF-cx", "program": "VASP 6.6.1", "in_general": "The crystal is relaxed with density functional theory in VASP, a plane-wave PAW code, using vdW-DF-cx, a nonlocal van der Waals functional, with spin. DFT starts from a learned potential's guess (PET-MAD or PET-OMat) where that lies near the starting structure, and from the starting structure too where the guess goes far. A few collinear magnetic orders are tried wherever a moment survives, and the relaxation keeps the starting symmetry unless such an order lowers it. All this is at 0 K, for perfectly ordered crystals, without zero-point energy, spin–orbit coupling or a Hubbard U. VASP gives the energies, forces and stresses, and our own optimiser moves the atoms and the cell, with the stress corrected for the finite cutoff."}, "values": {"volume_Å3_per_atom": 20.06, "density_g_per_cm3": 2.91, "formation_energy_eV_per_atom": -1.054, "band_gap_eV": 3.02, "least_direct_gap_eV": 3.02, "magnetic_order": "none"}, "structure": {"cell": {"a": 6.53, "b": 7.87, "c": 6.245}, "sites": [["Li", "4a", 0.0858, 0.1219, 0], ["Ga", "4a", 0.0735, 0.6261, 0.004], ["S", "4a", 0.0667, 0.6179, 0.3716], ["S", "4a", 0.0932, 0.135, 0.3879]], "relaxed_in": "vdW-DF-cx", "starting_structure": "a measured one from the Crystallography Open Database", "before_relaxation": {"space_group": "Pna2_1", "cell": {"a": 6.513, "b": 7.863, "c": 6.218}, "sites": [["Li", "4a", 0.083, 0.123, 0], ["Ga", "4a", 0.0735, 0.626, 0.0068], ["S", "4a", 0.0662, 0.6164, 0.3734], ["S", "4a", 0.0944, 0.1367, 0.392]]}}, "measured": ["Measured at an unlisted temperature: a = 6.513 Å, b = 7.863 Å and c = 6.218 Å (Isaenko et al., Crystal Research and Technology 38, 379, 2003; COD 1531588). The relaxed volume is 0.8% larger. In the measured cell, the relaxed fractional coordinates put every atom within 0.03 Å of its measured place."], "notes_on_the_results": {"notes": ["Relaxed LiGaS₂: space group Pna2_1, 16 atoms in the primitive cell, 20.06 Å³ per atom, 2.91 g/cm³", "Neighbours: Li has 4 S (2 at 2.41, 1 at 2.43 and 1 at 2.44 Å) [LiS₄ tetrahedron, angles 107 to 114°]. Ga has 4 S (1 at 2.28, 1 at 2.29 and 2 at 2.30 Å) [GaS₄ tetrahedron]. S1 has 2 Ga at 2.28 and 2.30 Å and 2 Li at 2.41 Å. S2 has 2 Ga at 2.29 and 2.30 Å and 2 Li at 2.43 and 2.44 Å. The shortest Li–Ga distance is 3.73 Å, Ga–Ga 3.80 Å and Li–Li 3.83 Å.", "Formation energy: −1.054 eV per atom, from bcc Li (space group Im-3m), α-Ga (space group Cmce) and orthorhombic S₈ (space group Fddd).", "Magnetism: no moments survive from a start with parallel spins.", "Band gap (vdW-DF-cx): 3.02 eV, direct, at Γ."]}, "run_times": {"this_calculation": ["VASP, vdW-DF-cx single point, 2 runs (16 atoms): 47 s (3×3×3 k-mesh, spin-polarised, light settings) and 67 s (72 k-points) on 32 vCPUs (AMD EPYC).", "The learned potential PET-OMat, finite-difference Hessian to precondition DFT's relaxation (16 atoms): 12 s on 4 vCPUs (AMD EPYC).", "VASP, vdW-DF-cx relaxation (16 atoms, 3×3×3 k-mesh, 3 steps): 2.9 min on 32 vCPUs (AMD EPYC).", "VASP, vdW-DF-cx single point with band energies (16 atoms, 36 k-points, bands at 59 k-points): 80 s on 32 vCPUs (Intel Xeon).", "Together these used 3.3 vCPU-hours."]}}